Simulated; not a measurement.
{"formula": "Ba2Mg17", "space_group": "R-3m", "property": "surface energy and work function", "of": {"face": "(1 1 -2 0)", "terminations": ["2 Mg, with Mg at 0.67 Å beneath it as cut", "Ba2Mg5, with 2 Mg at 1.55 Å beneath it as cut"]}, "method": {"name": "r²SCAN on a slab", "program": "dft", "known_error": "In our r²SCAN tests, work functions were 0.2 eV too low on average and up to 0.7 (37 faces of 16 crystals), and five elements' mean surface energies within 21% of measurement; compounds' are untested."}, "notes": ["The surface stress is rough: in our test on one face of a metal, it went from 0.8 to 1.9 N/m with the mesh and the thickness.", "The cut breaks 25.2 Mg–Mg (3.04 to 3.45 Å) and 14.7 Ba–Mg (3.78 to 4.10 Å) bonds per nm², for the two new faces together.", "The slab's two sides differ, so its energy and stress are their means, and any pair of numbers is in the order of the terminations.", "The slab is bare and stoichiometric. A learned potential (PET-OMat) chose its cut and starting positions, from which r²SCAN relaxed it, with its middle held. A reconstruction may have been missed, and no other thickness was tried."], "values": {"mean_surface_energy_J_per_m2": 0.72, "work_function_eV": [3.59, 3.06], "mean_tensile_surface_stress_averaged_over_directions_N_per_m": 0.2, "outer_atoms_move_out_from_slab_middle_A": [{"Mg": -0.31}, {"Ba": 0.0, "Mg": {"least": -0.23, "greatest": 0.05}}]}, "structure": {"cell": {"a": 10.623, "c": 15.527}, "sites": [["Ba", "6c", 0, 0, 0.3388], ["Mg", "6c", 0, 0, 0.0976], ["Mg", "9d", 0.5, 0, 0.5], ["Mg", "18f", 0.2916, 0, 0], ["Mg", "18h", 0.1661, 0.8339, 0.1798]], "relaxed_in": "r²SCAN", "starting_structure": "a calculated one from the Materials Project", "slab": {"atoms": 38, "thickness_A": 10.6, "surface_cell": {"a": 8.03, "b": 12.03, "gamma": 80.5}}}, "ground_state": {"method": "r²SCAN", "program": "dft", "energy_above_hull_meV_per_atom": 0, "magnetic_order": "none"}, "notes_on_the_results": {"notes": ["Another cut of this face gives 0.74 J/m², as the mean of its two sides."]}, "run_times": {"this_property": ["The learned potential PET-OMat, first guess at the structure, which DFT may not use (19 atoms): 12 s on 4 vCPUs (Intel Xeon).", "The learned potential PET-OMat, screening and relaxations of candidate slabs, 3 runs (at most 112 atoms): from 59 s (1 face) to 2.6 min (12 faces) on 16 vCPUs (AMD EPYC), summing to 4.9 min.", "r²SCAN relaxation in a fixed cell, 6 runs (cell with vacuum, 4 steps): from 29 s (38 atoms, 25 k-points) to 89 s (76 atoms, 15 k-points) on 16 vCPUs, summing to 5.4 min.", "r²SCAN single point, 10 runs: from 30 s (38 atoms, 42 k-points, cell with vacuum) to 2.5 min (76 atoms, 28 k-points, cell with vacuum) on 16 vCPUs, summing to 14 min.", "Together these used 6.4 vCPU-hours.", "These runs were for 6 cuts of its faces together."]}}